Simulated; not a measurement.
{"formula": "CuNiAuO4", "space_group": "Imma", "property": "magnetic ground state among collinear orders", "method": {"name": "r²SCAN+U (U = 2.4 eV on Ni)", "program": "dft", "known_error": "On oxides and halides with a U in our tests, it told rightly whether a magnet has a net moment or is an antiferromagnet in 158 of 184, missed measured ordered moments by 0.3 μB on average, and gave an order to 10 of 11 that really have none. Its competing phases and elements may have used one too. Put on one zero, their energies agreed within 0.13 meV per atom in nine of ten, but about one magnetic run in fifty ended in another state."}, "notes": ["The moments are spins alone, and a site's is that within a sphere whose radius is about 0.4 of its atom's shortest bond.", "A label such as O1 counts that element's sites, in the structure's order.", "The values with spin–orbit coupling rest on a further run, with no atom moved and the spins started along c. All the others leave it out.", "The polarisation is averaged over about 0.1 eV.", "Moments that are too large can reverse the polarisation's sign, as they do in iron.", "r²SCAN binds monovalent Cu in oxides too weakly against divalent Cu and the metal, by about 0.1 eV for each Cu atom in our test against measurement. So it makes Cu₂O unstable against CuO and Cu, though the real one is stable."], "caution": "Some of these results are doubtful; see the notes after them.", "structure": {"cell": {"a": 5.884, "b": 6.233, "c": 8.508}, "sites": [["Cu", "4e", 0, 0.25, 0.6426], ["Ni", "4c", 0.25, 0.25, 0.25], ["Au", "4a", 0, 0, 0], ["O", "8h", 0, 0.0235, 0.2378], ["O", "8i", 0.2379, 0.25, 0.0009]], "relaxed_in": "r²SCAN+U (U = 2.4 eV on Ni)", "starting_structure": "a calculated one from the Alexandria database"}, "values": {"magnetic_order": "ferromagnetic", "kind_of_order_is_decided_in_this_method": false, "net_moment_μB_per_formula_unit": 1.94, "magnetisation_T": 0.29, "site_moments_μB": {"Cu": -0.13, "Ni": 1.65, "Au": 0.08, "O1": 0.05, "O2": 0.08}, "spin_polarisation_at_fermi_level_percent": 60, "with_spin_orbit": {"sizes_of_spin_moments_μB": {"Ni": 1.66}, "net_spin_moment_μB_per_formula_unit": 1.96}, "without_it_on_the_same_k_points": {"sizes_of_spin_moments_μB": {"Ni": 1.65}, "net_spin_moment_μB_per_formula_unit": 1.97}, "list_of_orders": [{"order": "spins opposed in none of the Ni–Ni pairs at 2.94 Å and all at 5.27 Å", "energy_meV_per_magnetic_atom": -0.1}, {"order": "parallel spins", "energy_meV_per_magnetic_atom": 0}, {"order": "spins opposed in half of the Ni–Ni pairs at 2.94 Å and half at 5.27 Å", "energy_meV_per_magnetic_atom": 4.4}, {"order": "spins opposed in all of the Ni–Ni pairs at 2.94 Å and none at 5.27 Å", "energy_meV_per_magnetic_atom": 7.8}]}, "ground_state": {"method": "r²SCAN+U", "program": "dft", "energy_above_hull_meV_per_atom": 145}, "notes_on_the_results": {"notes": ["By their coarse meshes of k-points, the list's energies can be several meV off.", "The magnetic order is undecided, since the lowest states are too close to rank with confidence. One of them has opposed spins and no net moment, and the values are for another.", "No state is clearly lower than this one, of those found from 13 collinear starts. The list's distances and energies, per Ni, are from rougher runs with fewer k-points, on the structure relaxed from parallel spins. With the full k-points, and relaxed only where that promised a gain, the best other state lies 0.1 meV per Ni lower. That is so slight that parallel spins are shown by convention. The list leaves out further states, from +8.0 up.", "The electrons with a U may settle in several states, and this is the lowest that a search found in this cell.", "It isn't a half-metal: the minority spin has a gap of 0.20 eV, but the Fermi level lies 0.11 eV above it.", "The crystal comes out as a metal with its U, which suits insulators: a U favours moments, and an order of charges or orbitals that would open a gap can be missed."]}}